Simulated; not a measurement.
{"formula": "Ba3PoSe2", "space_group": "P-3m1", "property": "refractive index and optical absorption", "method": {"name": "r²SCAN+rVV10 by independent particles, moved to HSE06's gap, without excitons, local fields, phonons or spin–orbit coupling", "program": "dft", "known_error": "In our tests on 54 crystals with direct gaps over 1.2 eV, it missed the refractive index measured below the gap by 3% on average, while Abbe numbers were about a quarter too high, and absorption near the edge was often only half the measured."}, "notes": ["If p, d or f levels of Po form a band edge, spin–orbit coupling mixes them, which can shrink the spread between polarisations.", "The onsets share the error of HSE06's gap. We have no test against measurement on compounds of Po or At, and in our tests on 56 of Tl, Pb or Bi, HSE06 without spin–orbit coupling missed the measured gap by 0.5 eV on average, and was usually too wide.", "The remaining notes are on the crystal's structure and ground state.", "Nearly all the compounds of Po from which the hull is built are copies of like elements' compounds, so a missing competing phase is likelier than usual.", "Without spin–orbit coupling, the gap in r²SCAN+rVV10 of a compound of Pb, Bi or Po can be far wider than the real one, as it is in PbTe and Bi₂Te₃.", "With spin–orbit coupling a gap in r²SCAN+rVV10 is usually too narrow, so it needn't be nearer the real one than the gap without."], "caution": "Some of these results are doubtful; see the notes after them.", "values": {"refractive_index_at_long_wavelengths": 2.31, "electronic_permittivity": 5.33, "refractive_index_at_589_nm": 2.51, "refractive_index_at_589_nm_by_polarisation": {"across c": 2.52, "along c": 2.5}, "birefringence_at_long_wavelengths": 0.006, "birefringence_at_589_nm": 0.017, "abbe_number": null, "onset_of_direct_absorption_at_1_per_μm_eV": 2.48, "onset_above_band_gap_eV": 0.4, "onset_of_direct_absorption_at_10_per_μm_eV": 2.96, "direct_absorption_at_589_nm_per_μm": 0, "efficiency_of_an_ideal_solar_cell_0.5_μm_thick_by_direct_absorption_percent": 10.3}, "structure": {"cell": {"a": 4.789, "c": 11.789}, "sites": [["Ba", "1a", 0, 0, 0], ["Ba", "2d", "1/3", "2/3", 0.3155], ["Po", "1b", 0, 0, 0.5], ["Se", "2d", "1/3", "2/3", 0.842]], "relaxed_in": "r²SCAN+rVV10", "starting_structure": "a guess, made by putting other elements into another crystal's structure, with its cell estimated from like compounds, by learned potentials and a fit to DFT's volumes"}, "ground_state": {"method": "r²SCAN+rVV10", "program": "dft", "energy_above_hull_meV_per_atom": 18, "magnetic_order": "none"}, "notes_on_the_results": {"notes": ["Every transition is moved up by 0.43 eV, which makes the least direct gap 2.47 eV, as in HSE06. The band gap in HSE06 is 2.08 eV, and without phonons nothing is absorbed between the two.", "The transition across r²SCAN+rVV10's least direct gap, at M, is allowed: its Kane energy 2|p|²/m is 1.02 eV, as a mean over polarisations (1.5 across c and 0.00 along c).", "Some polarisation reaches 1 per μm at 2.47 eV, and at 2.76 eV all of them do, a spread of 0.29 eV. By axis, it is first reached at 2.47 eV across c and 2.76 eV along c.", "Up to 9 eV, the mean ε₂, smoothed by 0.1 eV, has a peak of 7.7 at 6.5 eV.", "The mean index rises by 0.2867 from 656 to 486 nm, for an Abbe number of 5.3, which doesn't count, since the crystal absorbs at or near those wavelengths.", "Sunlight (AM1.5G) offers 12.9 mA/cm² above the band gap of 2.08 eV, of which a film 500 nm thick on a mirror, with no reflection at its front, absorbs 6.4 by direct transitions. With only the radiative loss of a perfect absorber with that gap, a film's efficiency would be 10.3%. With so indirect a gap a real film also absorbs with a phonon's help, as silicon does, and could be far more efficient.", "Spin–orbit coupling, which is left out, narrows the least direct gap by 0.44 eV, and may move the onsets by as much. The absorption at 589 nm could then be much stronger. A solar cell's efficiency could be far from this one."]}, "run_times": {"this_property": ["HSE06 single point with band energies (6 atoms, 50 k-points, bands at 2 k-points): 30 s on 16 vCPUs (Intel Xeon).", "r²SCAN+rVV10 single point with independent-particle optics, 2 runs (6 atoms, 72 k-points): 17 s (1 k-point for the optics, 29 empty bands) and 5.4 min (55 empty bands, k·p interpolation between the k-points) on 4 vCPUs (Intel Xeon).", "Together these used 31 vCPU-minutes."]}}